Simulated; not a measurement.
{"material": "amorphous Al₀.₅Zr₀.₅O₁.₂₇N₀.₃₂ on monolayer MoTe₂", "family": "amorphous insulators on monolayer channels", "design": {"channel": "MoTe2", "host": "Al", "guest": "Zr", "share": 0.5, "nitrogen": 0.2}, "what": "one periodic stack of amorphous Al₀.₅Zr₀.₅O₁.₂₇N₀.₃₂ and monolayer MoTe₂, with two interfaces", "formula": "Al30Mo12Zr30H8N20O79Te24", "method": "A stack is periodic, with one perfect trigonal prismatic sheet of 12 formula units between the two faces of a film of the insulator. The film was melted and quenched alone by the learned potential PET-MAD, with every mass set to 25 u, and four hydrogens on each face, which extra anions balance (two H₂O in an oxide). Restraints kept it within 21 Å, the anions apart, and each hydrogen on an anion near its face. That potential, with D3's dispersion, laid the sheet on the film and set the stack's height. Then r²SCAN+rVV10 relaxed its atoms for up to about eight steps at Γ, and r²SCAN at one other k-point lined up the sheet and the film's middle by the potentials at their atoms. The insulator's edges are medians over 6 cells of the glass alone, which PET-MAD quenched and r²SCAN relaxed. They are from PBE0 with 1/ε∞ of exact exchange, in one snapshot of PET-MAD's zero-point and 300 K vibrations. The sheet is cut from the 2H crystal, as r²SCAN+rVV10 relaxes that. Its edges are the free sheet's in HSE06, each moved as spin–orbit coupling moves r²SCAN's. The code is our DFT code, but for the crystal, the spin–orbit shifts and the glass's ε∞, which are VASP's.", "check_against_measurements": {"summary": "This method failed its check, against 20 barriers for holes by photoemission on MoS₂ and WS₂ of one or more layers. A change of insulator was 1.31 eV off (root mean square), where 0.5 was allowed and predicting no change gives 1.28. The values were 1.0 eV off, and the worst, one each of TiO₂ and ZnO, 2.5 eV. Three changes of channel on silica were 0.95 eV off, against 0.57. Six conduction edges by internal photoemission were from 0.4 eV too low to 1.4 eV too high. These figures are from before hydrogen was tethered to the anions in the melt. The channel's gap, which the barrier for electrons subtracts, is unchecked, as are the density, the permittivity and the bonds.", "properties": {}}, "caveats": ["The barriers rest on the dipoles of the film's faces, which the potential and the assumed amount of hydrogen set, and the standard errors leave that out. The potential feels no long-range field, and nothing keeps a film unpolarised. So a stack's barriers are for the film's middle, between faces whose own can differ by 2 eV. An insulator that is grown on a sheet may meet it quite differently, and its screening of the sheet's gap isn't included.", "A stack has a gap if r²SCAN gives it over 0.3 eV at its one k-point. The others are averaged in, and the mean is unsound if they are the majority.", "By our own rule, a cell is partly crystallised if its cations' strongest Bragg peak is over half a perfect crystal's. Glassy ones have 0.15 to 0.4 of it, and some lie between.", "The hybrid's gaps of these glasses can miss those of real films by about 2 eV either way. Silica's is 9.9 eV against a measured 8.9 (Afanas'ev and Stesmans, 2000).", "The quick quench leaves defects in some films, such as molecules of water, or silicon with under four anions."], "this_stack": {"electron_barrier_ev": 1.171, "hole_barrier_ev": 2.377, "r2scan_gap_at_one_k_point_ev": 1.509}, "mean_of_all_stacks": {"electron_barrier_ev": 1.248, "hole_barrier_ev": 2.3, "percent_with_a_gap": 93.75}, "partly_crystallised": false, "strongest_bragg_peak_of_the_cations": 0.209, "closest_pair_across_without_hydrogen": {"atoms": "Te–O", "angstrom": 2.97}, "hydrogens_on_no_anion": 0, "oxygens_with_two_or_more_hydrogens": 0, "quench_ps": 13.8, "structure_from_learned_potential": {"lattice_angstrom": [[12.271, 0.0, 0.0], [-6.135, 10.627, 0.0], [0.0, 0.0, 26.024]], "sites_fractional": [["Mo", 0.1547, 0.6456, 0.0653], ["Te", 0.8208, 0.3109, 0.9984], ["Te", 0.8238, 0.3135, 0.1362], ["Mo", 0.321, 0.9795, 0.0656], ["Te", 0.9874, 0.6447, 0.9965], ["Te", 0.9899, 0.6461, 0.1351], ["Mo", 0.1558, 0.1457, 0.0661], ["Te", 0.8228, 0.8129, 0.9972], ["Te", 0.8232, 0.8112, 0.1354], ["Mo", 0.3241, 0.4799, 0.0657], ["Te", 0.9883, 0.1446, 0.9973], ["Te", 0.9906, 0.1465, 0.1355], ["Mo", 0.4879, 0.8109, 0.0666], ["Te", 0.1556, 0.4778, 0.997], ["Te", 0.1563, 0.4798, 0.1342], ["Mo", 0.4903, 0.3129, 0.0668], ["Te", 0.1548, 0.979, 0.9962], ["Te", 0.1556, 0.9793, 0.135], ["Mo", 0.6563, 0.6461, 0.0659], ["Te", 0.3235, 0.312, 0.997], ["Te", 0.3227, 0.3131, 0.135], ["Mo", 0.8239, 0.9787, 0.0672], ["Te", 0.4901, 0.6464, 0.9966], ["Te", 0.4896, 0.6452, 0.1351], ["Mo", 0.6568, 0.1448, 0.0682], ["Te", 0.3226, 0.8123, 0.9967], ["Te", 0.3197, 0.8135, 0.1335], ["Mo", 0.8224, 0.4793, 0.0666], ["Te", 0.4921, 0.1443, 0.999], ["Te", 0.4875, 0.1446, 0.1357], ["Mo", 0.9895, 0.8124, 0.066], ["Te", 0.656, 0.4787, 0.9969], ["Te", 0.6564, 0.4801, 0.1353], ["Mo", 0.9888, 0.3113, 0.0664], ["Te", 0.6562, 0.9774, 0.999], ["Te", 0.6558, 0.9767, 0.1359], ["Zr", 0.919, 0.4651, 0.5728], ["O", 0.5689, 0.0424, 0.7384], ["Zr", 0.7768, 0.606, 0.4051], ["O", 0.0346, 0.4596, 0.3317], ["Zr", 0.6281, 0.2753, 0.6324], ["O", 0.2281, 0.161, 0.3567], ["Al", 0.3598, 0.0027, 0.6091], ["N", 0.8656, 0.4967, 0.4029], ["O", 0.3363, 0.8564, 0.7674], ["Zr", 0.2525, 0.5203, 0.5833], ["O", 0.8513, 0.0277, 0.3461], ["Al", 0.2907, 0.325, 0.4981], ["O", 0.2687, 0.7638, 0.8531], ["Al", 0.6834, 0.9484, 0.3371], ["Al", 0.9809, 0.8626, 0.8056], ["N", 0.7959, 0.3343, 0.3023], ["Al", 0.1009, 0.5638, 0.6835], ["N", 0.5982, 0.5717, 0.3728], ["O", 0.2811, 0.2506, 0.5593], ["N", 0.0518, 0.3804, 0.5673], ["O", 0.7494, 0.6387, 0.5474], ["Zr", 0.0492, 0.0826, 0.3226], ["Zr", 0.2792, 0.8287, 0.4006], ["O", 0.7884, 0.0946, 0.7555], ["Zr", 0.6761, 0.1216, 0.5403], ["O", 0.5288, 0.4451, 0.5485], ["Al", 0.4931, 0.4682, 0.4265], ["N", 0.5015, 0.2338, 0.8824], ["O", 0.7213, 0.4296, 0.5925], ["Zr", 0.4018, 0.7334, 0.8031], ["N", 0.3485, 0.6066, 0.3167], ["O", 0.5751, 0.9347, 0.5163], ["O", 0.2144, 0.628, 0.5241], ["N", 0.3676, 0.5284, 0.4138], ["Al", 0.6821, 0.4758, 0.5272], ["N", 0.2504, 0.6087, 0.652], ["O", 0.81, 0.427, 0.8819], ["O", 0.2082, 0.9877, 0.5984], ["O", 0.3749, 0.1269, 0.7671], ["Zr", 0.8285, 0.542, 0.8241], ["O", 0.0806, 0.3339, 0.8165], ["Al", 0.8483, 0.9374, 0.4047], ["Zr", 0.185, 0.1047, 0.7695], ["O", 0.7178, 0.7636, 0.868], ["Zr", 0.0611, 0.8838, 0.4391], ["O", 0.6313, 0.0562, 0.3275], ["Al", 0.7128, 0.193, 0.7583], ["N", 0.6308, 0.4823, 0.8236], ["Zr", 0.2082, 0.5015, 0.3707], ["Al", 0.6636, 0.2169, 0.3433], ["O", 0.0072, 0.4406, 0.7275], ["O", 0.3033, 0.2781, 0.8091], ["Al", 0.464, 0.8456, 0.5653], ["Zr", 0.9384, 0.2672, 0.3314], ["N", 0.36, 0.2996, 0.4387], ["O", 0.8497, 0.1946, 0.5056], ["O", 0.4758, 0.2887, 0.6379], ["O", 0.9645, 0.7269, 0.8329], ["O", 0.9526, 0.511, 0.6495], ["O", 0.8024, 0.2247, 0.3868], ["O", 0.6268, 0.7035, 0.6429], ["Zr", 0.1348, 0.0623, 0.5516], ["O", 0.0185, 0.5596, 0.818], ["O", 0.016, 0.9244, 0.2933], ["Al", 0.4163, 0.3612, 0.5977], ["O", 0.3422, 0.6936, 0.2229], ["Zr", 0.5735, 0.6361, 0.5621], ["O", 0.7903, 0.2687, 0.5948], ["O", 0.4566, 0.8025, 0.4342], ["O", 0.177, 0.0467, 0.4826], ["O", 0.8684, 0.0536, 0.8506], ["N", 0.1201, 0.9001, 0.7651], ["O", 0.6931, 0.1017, 0.8898], ["Al", 0.7643, 0.8988, 0.8321], ["Zr", 0.1261, 0.9003, 0.6845], ["O", 0.4869, 0.1471, 0.3191], ["Zr", 0.7785, 0.3226, 0.4458], ["O", 0.3693, 0.8519, 0.3292], ["O", 0.2335, 0.5855, 0.7795], ["O", 0.9688, 0.1947, 0.6691], ["O", 0.8782, 0.8106, 0.3828], ["O", 0.9644, 0.8811, 0.5352], ["N", 0.754, 0.9243, 0.6918], ["O", 0.0664, 0.0079, 0.8397], ["N", 0.1998, 0.6311, 0.4164], ["Zr", 0.0214, 0.5974, 0.4563], ["O", 0.3411, 0.4442, 0.729], ["Al", 0.9106, 0.7168, 0.5315], ["Zr", 0.3544, 0.6352, 0.4728], ["N", 0.0186, 0.6591, 0.5528], ["O", 0.9741, 0.0821, 0.562], ["Al", 0.852, 0.9347, 0.5346], ["Al", 0.4086, 0.0143, 0.7408], ["O", 0.5727, 0.8123, 0.3038], ["Al", 0.1866, 0.7542, 0.5376], ["O", 0.563, 0.6929, 0.4837], ["O", 0.8985, 0.6342, 0.3199], ["Al", 0.4134, 0.7665, 0.2811], ["Al", 0.9309, 0.1781, 0.8055], ["O", 0.0081, 0.1947, 0.2807], ["Zr", 0.5165, 0.6743, 0.3686], ["O", 0.6383, 0.4905, 0.4597], ["N", 0.4736, 0.7636, 0.7254], ["N", 0.9213, 0.7036, 0.4611], ["O", 0.8361, 0.8414, 0.7799], ["O", 0.7452, 0.0457, 0.5993], ["N", 0.4229, 0.5869, 0.8327], ["O", 0.5149, 0.8648, 0.6295], ["O", 0.8332, 0.5296, 0.748], ["O", 0.6281, 0.2434, 0.7999], ["Zr", 0.922, 0.2001, 0.6004], ["Zr", 0.4545, 0.5939, 0.6878], ["O", 0.8205, 0.4591, 0.5065], ["O", 0.1001, 0.2936, 0.3751], ["Zr", 0.487, 0.2943, 0.8128], ["Zr", 0.3497, 0.7911, 0.6835], ["O", 0.1778, 0.8088, 0.4746], ["Zr", 0.7708, 0.7665, 0.7013], ["O", 0.6111, 0.2728, 0.396], ["O", 0.9364, 0.8038, 0.6728], ["O", 0.0125, 0.1205, 0.762], ["O", 0.6118, 0.631, 0.7376], ["Al", 0.475, 0.0035, 0.3048], ["O", 0.5228, 0.1067, 0.5926], ["Al", 0.0138, 0.4251, 0.7948], ["O", 0.3698, 0.0215, 0.4153], ["Zr", 0.6051, 0.6307, 0.8183], ["O", 0.3295, 0.8652, 0.5701], ["O", 0.6698, 0.8623, 0.3956], ["O", 0.162, 0.0747, 0.6951], ["N", 0.3354, 0.9572, 0.6764], ["Zr", 0.6801, 0.2512, 0.8749], ["Al", 0.8951, 0.0758, 0.7132], ["O", 0.6355, 0.2215, 0.4947], ["O", 0.6182, 0.866, 0.804], ["Al", 0.6311, 0.9303, 0.74], ["O", 0.1373, 0.7133, 0.7102], ["Zr", 0.1395, 0.7384, 0.7911], ["Al", 0.017, 0.3088, 0.4988], ["O", 0.0231, 0.0423, 0.4074], ["O", 0.858, 0.2851, 0.8029], ["Al", 0.9848, 0.796, 0.3329], ["O", 0.1268, 0.2581, 0.4768], ["O", 0.4283, 0.6916, 0.556], ["O", 0.7316, 0.2899, 0.7009], ["Al", 0.6161, 0.8534, 0.4644], ["O", 0.4679, 0.9309, 0.2456], ["Al", 0.1696, 0.2116, 0.4142], ["O", 0.7139, 0.8365, 0.5683], ["O", 0.3191, 0.4733, 0.5159], ["O", 0.797, 0.9337, 0.4716], ["N", 0.4019, 0.4985, 0.6167], ["Al", 0.8667, 0.4412, 0.7072], ["Zr", 0.4119, 0.1813, 0.3896], ["N", 0.1199, 0.8294, 0.3758], ["Al", 0.9031, 0.4942, 0.334], ["Al", 0.6755, 0.8905, 0.6269], ["O", 0.9887, 0.4134, 0.4629], ["Zr", 0.2754, 0.436, 0.7973], ["H", 0.7805, 0.3387, 0.2641], ["H", 0.5335, 0.9616, 0.22], ["H", 0.2846, 0.6051, 0.2258], ["H", 0.3548, 0.5472, 0.2905], ["H", 0.0156, 0.0415, 0.8541], ["H", 0.7616, 0.0841, 0.8834], ["H", 0.459, 0.2502, 0.9124], ["H", 0.2291, 0.708, 0.8819]]}, "structure_after_r2scan": {"lattice_angstrom": [[12.271, 0.0, 0.0], [-6.135, 10.627, 0.0], [0.0, 0.0, 26.024]], "sites_fractional": [["Mo", 0.2516, 0.6831, 0.0571], ["Te", 0.9181, 0.3478, 0.9886], ["Te", 0.9196, 0.3498, 0.1283], ["Mo", 0.4166, 0.0152, 0.0562], ["Te", 0.0824, 0.6808, 0.9887], ["Te", 0.0851, 0.682, 0.1267], ["Mo", 0.2529, 0.1841, 0.058], ["Te", 0.9169, 0.8491, 0.9889], ["Te", 0.9197, 0.8492, 0.1286], ["Mo", 0.4176, 0.5156, 0.0586], ["Te", 0.0842, 0.1812, 0.9891], ["Te", 0.0864, 0.1833, 0.1277], ["Mo", 0.5836, 0.8496, 0.0582], ["Te", 0.2511, 0.5147, 0.9886], ["Te", 0.2492, 0.5149, 0.1258], ["Mo", 0.5844, 0.3538, 0.059], ["Te", 0.2488, 0.0156, 0.9884], ["Te", 0.2521, 0.0155, 0.1265], ["Mo", 0.7519, 0.6854, 0.0593], ["Te", 0.4186, 0.3517, 0.9888], ["Te", 0.4173, 0.35, 0.1283], ["Mo", 0.9195, 0.0145, 0.0594], ["Te", 0.584, 0.6826, 0.9895], ["Te", 0.583, 0.6835, 0.1281], ["Mo", 0.756, 0.1826, 0.0595], ["Te", 0.4189, 0.8491, 0.9873], ["Te", 0.4161, 0.851, 0.1253], ["Mo", 0.9165, 0.5139, 0.0581], ["Te", 0.5904, 0.1876, 0.993], ["Te", 0.5839, 0.1819, 0.1265], ["Mo", 0.0834, 0.8486, 0.0578], ["Te", 0.7509, 0.5202, 0.9899], ["Te", 0.7522, 0.5179, 0.1281], ["Mo", 0.0832, 0.3478, 0.0579], ["Te", 0.7539, 0.0147, 0.9905], ["Te", 0.7514, 0.0141, 0.1285], ["Zr", 0.8981, 0.46, 0.5751], ["O", 0.5471, 0.0317, 0.7409], ["Zr", 0.7584, 0.6014, 0.4072], ["O", 0.0147, 0.4565, 0.3339], ["Zr", 0.6079, 0.2668, 0.6343], ["O", 0.21, 0.1561, 0.3587], ["Al", 0.3394, 0.9946, 0.6112], ["N", 0.8453, 0.4896, 0.405], ["O", 0.3153, 0.8461, 0.7692], ["Zr", 0.2325, 0.5146, 0.5852], ["O", 0.8328, 0.0261, 0.3487], ["Al", 0.2702, 0.3191, 0.5001], ["O", 0.2483, 0.7534, 0.8551], ["Al", 0.6648, 0.9462, 0.3398], ["Al", 0.9579, 0.8488, 0.8081], ["N", 0.7755, 0.3295, 0.3046], ["Al", 0.0807, 0.5558, 0.6852], ["N", 0.5805, 0.572, 0.3758], ["O", 0.261, 0.2439, 0.5609], ["N", 0.0297, 0.3741, 0.5686], ["O", 0.729, 0.63, 0.5494], ["Zr", 0.0319, 0.0794, 0.3242], ["Zr", 0.2579, 0.8242, 0.4018], ["O", 0.7654, 0.0823, 0.7576], ["Zr", 0.6548, 0.1139, 0.542], ["O", 0.508, 0.4376, 0.5503], ["Al", 0.474, 0.4657, 0.4285], ["N", 0.4685, 0.215, 0.8843], ["O", 0.7008, 0.421, 0.5938], ["Zr", 0.3827, 0.724, 0.8061], ["N", 0.3293, 0.6055, 0.3174], ["O", 0.5546, 0.9262, 0.5183], ["O", 0.1935, 0.6224, 0.5253], ["N", 0.3485, 0.525, 0.415], ["Al", 0.6611, 0.4678, 0.5285], ["N", 0.2312, 0.6029, 0.6539], ["O", 0.781, 0.4018, 0.8831], ["O", 0.1883, 0.9791, 0.5999], ["O", 0.3501, 0.1142, 0.77], ["Zr", 0.8066, 0.5252, 0.8277], ["O", 0.0604, 0.3245, 0.8184], ["Al", 0.8303, 0.9353, 0.4069], ["Zr", 0.1606, 0.0921, 0.7716], ["O", 0.7046, 0.7533, 0.8684], ["Zr", 0.0393, 0.8785, 0.4418], ["O", 0.6097, 0.052, 0.3313], ["Al", 0.6909, 0.1825, 0.7601], ["N", 0.6094, 0.4702, 0.8268], ["Zr", 0.1902, 0.4989, 0.3718], ["Al", 0.644, 0.2128, 0.3461], ["O", 0.9894, 0.4333, 0.7295], ["O", 0.2807, 0.268, 0.8098], ["Al", 0.4434, 0.8378, 0.5676], ["Zr", 0.9189, 0.2634, 0.3333], ["N", 0.3398, 0.2967, 0.4401], ["O", 0.8275, 0.1901, 0.5059], ["O", 0.4565, 0.2819, 0.6398], ["O", 0.9414, 0.7123, 0.8344], ["O", 0.931, 0.5024, 0.652], ["O", 0.7831, 0.2202, 0.3889], ["O", 0.6051, 0.6948, 0.6447], ["Zr", 0.1157, 0.0558, 0.554], ["O", 0.9996, 0.5482, 0.8214], ["O", 0.9956, 0.92, 0.2961], ["Al", 0.3959, 0.3537, 0.5996], ["O", 0.3456, 0.6984, 0.2208], ["Zr", 0.5544, 0.6294, 0.5642], ["O", 0.769, 0.2599, 0.5967], ["O", 0.4409, 0.7938, 0.4353], ["O", 0.1568, 0.0403, 0.4848], ["O", 0.8483, 0.044, 0.8521], ["N", 0.0978, 0.8878, 0.7674], ["O", 0.6555, 0.074, 0.8831], ["Al", 0.7459, 0.889, 0.8332], ["Zr", 0.1049, 0.8883, 0.6869], ["O", 0.4676, 0.1452, 0.3216], ["Zr", 0.7589, 0.3153, 0.4488], ["O", 0.3488, 0.8478, 0.3311], ["O", 0.2167, 0.578, 0.7809], ["O", 0.946, 0.1881, 0.6716], ["O", 0.8604, 0.8078, 0.3861], ["O", 0.9448, 0.8746, 0.5369], ["N", 0.7342, 0.9155, 0.693], ["O", 0.0431, 0.9952, 0.8416], ["N", 0.1815, 0.6271, 0.4185], ["Zr", 0.0017, 0.5908, 0.4572], ["O", 0.3182, 0.434, 0.7298], ["Al", 0.8901, 0.7096, 0.5341], ["Zr", 0.3335, 0.6291, 0.4746], ["N", 0.9987, 0.6532, 0.5556], ["O", 0.9545, 0.0762, 0.5641], ["Al", 0.8333, 0.9291, 0.537], ["Al", 0.3869, 0.0044, 0.7434], ["O", 0.5548, 0.8116, 0.3064], ["Al", 0.1659, 0.7482, 0.5394], ["O", 0.5447, 0.6858, 0.4864], ["O", 0.8757, 0.6293, 0.3243], ["Al", 0.3979, 0.7655, 0.2815], ["Al", 0.9107, 0.1689, 0.8073], ["O", 0.9879, 0.1909, 0.2833], ["Zr", 0.4965, 0.6725, 0.3702], ["O", 0.6182, 0.4837, 0.4614], ["N", 0.4548, 0.755, 0.7273], ["N", 0.9004, 0.6964, 0.4636], ["O", 0.8172, 0.833, 0.7802], ["O", 0.7256, 0.0376, 0.6003], ["N", 0.4051, 0.5766, 0.833], ["O", 0.4955, 0.8573, 0.6315], ["O", 0.8121, 0.5154, 0.7517], ["O", 0.6054, 0.2346, 0.8005], ["Zr", 0.9011, 0.1933, 0.6027], ["Zr", 0.4348, 0.5851, 0.6902], ["O", 0.8016, 0.454, 0.5082], ["O", 0.0834, 0.2917, 0.3766], ["Zr", 0.4607, 0.2821, 0.8153], ["Zr", 0.3308, 0.7833, 0.6861], ["O", 0.1573, 0.8034, 0.4765], ["Zr", 0.7508, 0.7571, 0.7024], ["O", 0.5919, 0.2665, 0.3994], ["O", 0.9156, 0.7935, 0.6738], ["O", 0.9913, 0.1122, 0.7636], ["O", 0.5928, 0.6194, 0.739], ["Al", 0.4543, 0.0008, 0.3076], ["O", 0.5026, 0.0984, 0.5946], ["Al", 0.9935, 0.4148, 0.7967], ["O", 0.3513, 0.016, 0.4171], ["Zr", 0.5879, 0.6204, 0.8199], ["O", 0.309, 0.857, 0.5723], ["O", 0.6533, 0.8593, 0.3977], ["O", 0.1372, 0.0613, 0.6974], ["N", 0.3143, 0.9486, 0.6785], ["Zr", 0.6459, 0.2278, 0.8767], ["Al", 0.8738, 0.0671, 0.715], ["O", 0.6149, 0.2169, 0.4981], ["O", 0.5987, 0.8532, 0.8054], ["Al", 0.611, 0.9205, 0.742], ["O", 0.1162, 0.7036, 0.7126], ["Zr", 0.1183, 0.7271, 0.7937], ["Al", 0.9966, 0.3032, 0.5002], ["O", 0.0051, 0.0397, 0.4089], ["O", 0.8381, 0.2751, 0.8026], ["Al", 0.9638, 0.7918, 0.3354], ["O", 0.1066, 0.2527, 0.4782], ["O", 0.407, 0.6839, 0.5581], ["O", 0.7118, 0.2791, 0.7022], ["Al", 0.5983, 0.846, 0.4668], ["O", 0.4475, 0.9301, 0.2485], ["Al", 0.1527, 0.21, 0.4153], ["O", 0.6954, 0.829, 0.5705], ["O", 0.2968, 0.4669, 0.5174], ["O", 0.7789, 0.9281, 0.474], ["N", 0.381, 0.4911, 0.6185], ["Al", 0.8467, 0.4298, 0.7096], ["Zr", 0.3931, 0.1771, 0.3921], ["N", 0.098, 0.8237, 0.3787], ["Al", 0.8825, 0.489, 0.3361], ["Al", 0.6558, 0.8831, 0.6286], ["O", 0.9698, 0.408, 0.4639], ["Zr", 0.255, 0.4263, 0.7986], ["H", 0.7585, 0.3336, 0.2665], ["H", 0.4993, 0.9584, 0.2183], ["H", 0.2949, 0.6085, 0.2211], ["H", 0.3306, 0.544, 0.2911], ["H", 0.9933, 0.03, 0.8561], ["H", 0.7305, 0.0656, 0.8786], ["H", 0.3901, 0.1491, 0.9037], ["H", 0.2094, 0.6997, 0.8846]]}, "definitions": "The barrier for holes is the channel's valence edge less the insulator's, and that for electrons is the insulator's conduction edge less the channel's. By our own rule, the glass's valence edge passes over one filled level for every 20 anions, which in oxides usually puts it 0.2 to 0.7 eV under the highest, and with nitrogen can put it further. Its conduction edge passes over up to as many empty levels that are spread over fewer than ten atoms.", "run_times": ["r²SCAN and HSE06 on the channel in our DFT code, 2 runs (3 to 12 atoms): 17 to 235 s each on 16 vCPUs (AMD EPYC, Intel Xeon).", "melt, quench and vibrations of the glass with PET-MAD, 6 runs (114 atoms): 2,313 to 2,635 s each on 4 vCPUs (AMD EPYC).", "r²SCAN relaxation of the glass in our DFT code, 6 runs (114 atoms): 119 to 658 s each on 16 vCPUs (AMD EPYC).", "levels of the glass in our DFT code, once with HSE06 and twice with dielectric-dependent PBE0, 6 runs (114 atoms): 182 to 425 s each on 16 vCPUs (AMD EPYC, Intel Xeon).", "melt and quench of the film with PET-MAD, 16 runs (167 atoms): 1,622 to 3,018 s each on 4 vCPUs (AMD EPYC, Intel Xeon).", "relaxation of the sheet on the film with PET-MAD and D3, 16 runs (203 atoms): 505 to 821 s each on 4 vCPUs (AMD EPYC).", "r²SCAN+rVV10 relaxation of the stack in our DFT code, 16 runs (203 atoms): 122 to 221 s each on 16 vCPUs (AMD EPYC, Intel Xeon)."]}